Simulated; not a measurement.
{"formula": "Fe3Co4Ge2", "space_group": "P-3m1", "property": "magnetocrystalline anisotropy and orbital moments", "method": {"name": "r²SCAN with spin–orbit coupling, in the projected form, by second variation, summed by tetrahedra", "program": "dft", "known_error": "On 20 ferromagnetic metals in our tests, given their measured structures and orders, it had the measured easy direction for 16 and the anisotropy constant within a factor of two for 10, but another order can reverse its sign. r²SCAN has no unique form for spins that can tilt. On 60 random magnets with small cells, in the DFT code but with smearing, older PAW data and coarser k-meshes, the spin–orbit part in its multicollinear form, which we trust less, differed from the projected form's by a median of 21%, and had the other sign for 6. In the projected form, second variation came within 10% of self-consistent runs for 56 of the 58 of those that had both."}, "notes": ["The anisotropy field is 2K/M, the magnetic hardness is √(K/μ₀M²), and the bound on the energy product is for a coercivity as large as that field.", "The anisotropy is for 0 K, and includes the dipolar energy. We haven't tested the orbital moments against measurements.", "An element's sites are numbered as they come in the structure.", "The remaining notes are on the crystal's structure and ground state.", "r²SCAN puts the magnetic metals Cr, Fe and Co too low in energy beside many of their compounds, so one that has been made can seem unstable, most of all where that element is among its competing phases.", "r²SCAN can give a metal moments that are too large, or that the real one lacks, and can choose the wrong order."], "structure": {"cell": {"a": 4.019, "c": 7.465}, "sites": [["Fe", "1a", 0, 0, 0], ["Fe", "2d", "1/3", "2/3", 0.4375], ["Co", "2c", 0, 0, 0.3322], ["Co", "2d", "1/3", "2/3", 0.1077], ["Ge", "2d", "1/3", "2/3", 0.7775]], "relaxed_in": "r²SCAN", "starting_structure": "a calculated one from the Alexandria database"}, "values": {"anisotropy_constant_MJ_per_m3": 0.33, "anisotropy_energy_meV_per_magnetic_atom": 0.031, "easy_axis": "c", "direction_is_clear_of_the_k_point_error": true, "anisotropy_field_T": 0.51, "magnetic_hardness_parameter": 0.4, "bound_on_the_energy_product_kJ_per_m3": 450, "spin_magnetisation_T": 1.62, "orbital_moments_μB": {"spins along c": {"Fe1": 0.044, "Fe2": 0.052, "Co1": 0.054, "Co2": 0.043}, "spins along a": {"Fe1": 0.047, "Fe2": 0.046, "Co1": 0.057, "Co2": 0.043}}}, "ground_state": {"method": "r²SCAN", "program": "dft", "energy_above_hull_meV_per_atom": 33, "magnetic_order": "ferromagnetic"}, "notes_on_the_results": {"notes": ["Spin–orbit coupling is added to the collinear state by second variation. In r²SCAN the spin moments within atomic spheres are Fe1 3.06, Fe2 2.87, Co1 1.67, Co2 1.49 μB. The magnetic atoms are taken to be those of Fe1, Fe2, Co1 and Co2.", "The easy axis is c. Spins at right angles to it, along a, cost 0.0307 meV per magnetic atom more, so K = 0.330 MJ/m³, to within about 0.017 from the k-points and how they are summed.", "In meV per magnetic atom, the energy along a less that along c is made of +0.0349 from spin–orbit coupling in second variation with smearing, +0.0030 from removing the smearing and −0.0073 from the dipolar fields between the atoms (without a sample's shape). Half the change in each element's spin–orbit energy is Fe +0.0232, Co +0.0113, Ge −0.0003. That splits what two elements cause together equally between them, and would add up to the first part if second order were exact.", "Orbital moments are means over a site's atoms, projected on orthogonalised (Löwdin) atomic orbitals, in second variation, and positive where parallel to the atom's spin.", "The dipolar part is summed over the spin density of the run without spin–orbit coupling. It leaves out each atom's field on itself, taking an atom to be all the points that lie nearest to it. With touching spheres as the atoms, it would be −0.0072 meV per magnetic atom, in place of −0.0073.", "In its projected form, r²SCAN sees the spin density only along the direction that is being tested, so a tilt of the spins away from that direction has no exchange field.", "The finest k-mesh has 3,240 points. The directions' energies are summed on it by tetrahedra, which have no smearing but converge more slowly with the k-mesh. The density, the spin and orbital moments and the elements' shares have a Gaussian smearing of 0.1 eV. The PAW data and the cutoff, of 561 eV, are the defaults of the DFT code."]}, "run_times": {"this_property": ["r²SCAN single point (9 atoms, 405 k-points, spin-polarised): 28 s on 4 vCPUs (Intel Xeon).", "NumPy and SciPy, dipolar sum over the spin density: 7 s on 4 vCPUs (Intel Xeon).", "r²SCAN single point with force-theorem magnetic anisotropy, continued from the converged state (9 atoms, 405 k-points, 3,240-point k-mesh for the non-self-consistent bands, spin-polarised): 4.3 min on 4 vCPUs (Intel Xeon).", "Together these used 20 vCPU-minutes."]}}